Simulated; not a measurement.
{"formula": "LuCrO3", "space_group": "Pnma", "property": "a calculation that gave no result", "of": {"calculation": "magnetocrystalline anisotropy", "settings": {"functional": "r2SCAN", "self-consistent": false}}, "method": {"name": "magnetocrystalline anisotropy, for the crystal as relaxed in r²SCAN+U (U = 1 eV on Cr)", "program": "dft"}, "notes": ["The remaining notes are on the crystal's structure and ground state.", "In our tests on oxides, the gap in r²SCAN with a U missed measured ones by 0.5 eV on average, and was about as often too wide as too narrow.", "r²SCAN+U can choose the wrong magnetic order, or give one to a crystal that really has none."], "structure": {"cell": {"a": 5.502, "b": 7.485, "c": 5.167}, "sites": [["Lu", "4c", 0.0716, 0.25, 0.479], ["Cr", "4a", 0, 0, 0], ["O", "4c", 0.4566, 0.25, 0.6185], ["O", "8d", 0.1952, 0.5597, 0.6893]], "relaxed_in": "r²SCAN+U (U = 1 eV on Cr)", "starting_structure": "a calculated one from the Materials Project"}, "ground_state": {"method": "r²SCAN+U", "program": "dft", "energy_above_hull_meV_per_atom": 0, "magnetic_order": "antiferromagnetic"}, "notes_on_the_results": {"notes": ["The anisotropy is not settled, since the spins' response to spin–orbit coupling comes out unstable. An unstable response may be the method's fault, or the calculated collinear order may be no minimum."]}, "run_times": {"this_calculation": ["r²SCAN single point with force-theorem magnetic anisotropy, stopped by an error, 3 runs (20 atoms, 54 k-points, spin-polarised): 33 to 79 s each on 16 vCPUs (AMD EPYC), summing to 2.6 min."]}}